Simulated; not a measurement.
{"formula": "VFe14Zn", "space_group": "Cmmm", "property": "magnetic ground state among collinear orders", "method": {"name": "r²SCAN", "program": "dft", "known_error": "On metals of V to Ni other than oxides and halides in our tests, it told rightly whether a magnet has a net moment or is an antiferromagnet in 82 of 96, made strong magnets' net moments 14% too large on average, and gave moments to 13 of 22 that have no magnetic order. Its competing phases and elements may have used any of our builds. Put on one zero, their energies agreed within 0.13 meV per atom in nine of ten, but about one magnetic run in fifty ended in another state."}, "notes": ["The moments are spins alone, and a site's is that within a sphere whose radius is about 0.4 of its atom's shortest bond.", "A label such as Fe1 counts that element's sites, in the structure's order.", "Moments that are too large can reverse the polarisation's sign, as they do in iron.", "r²SCAN puts the magnetic metals Cr, Fe and Co too low in energy beside many of their compounds, so one that has been made can seem unstable, most of all where that element is among its competing phases.", "In our tests r²SCAN made most magnetic metals' net moments too large, a few by over half. A weak moment can be several times too large, and even a large one may not be real."], "caution": "Some of these results are doubtful; see the notes after them.", "values": {"magnetic_order": "ferrimagnetic", "kind_of_order_is_decided_in_this_method": true, "net_moment_μB_per_formula_unit": 33.53, "magnetisation_T": 2.06, "site_moments_μB": {"V": -1.86, "Fe1": 2.81, "Fe2": 2.75, "Fe3": 2.59, "Fe4": 2.77, "Fe5": 2.71, "Fe6": 2.7, "Zn": -0.08}, "spin_polarisation_at_fermi_level_percent": -22, "list_of_orders": [{"order": "the ground state's order (spins opposed in none of the Fe2–Fe6 pairs at 2.46 Å, none of the Fe1–Fe6 pairs at 2.47 Å, none of the Fe4–Fe5 pairs at 2.49 Å, all of the Fe3–V pairs at 2.49 Å and none of the Fe3–Fe5 pairs at 2.49 Å)", "energy_meV_per_magnetic_atom": 0}, {"order": "spins opposed in none of the Fe2–Fe6 pairs at 2.46 Å, none of the Fe1–Fe6 pairs at 2.47 Å, none of the Fe4–Fe5 pairs at 2.49 Å, half of the Fe3–V pairs at 2.49 Å and half of the Fe3–Fe5 pairs at 2.49 Å", "energy_meV_per_magnetic_atom": 83}, {"order": "spins opposed in all of the Fe2–Fe6 pairs at 2.46 Å, none of the Fe1–Fe6 pairs at 2.47 Å, none of the Fe4–Fe5 pairs at 2.49 Å, all of the Fe3–V pairs at 2.49 Å and none of the Fe3–Fe5 pairs at 2.49 Å", "energy_meV_per_magnetic_atom": 97}]}, "structure": {"cell": {"a": 5.815, "b": 8.082, "c": 8.078}, "sites": [["V", "2a", 0, 0, 0], ["Fe", "2c", 0.5, 0, 0.5], ["Fe", "2d", 0, 0, 0.5], ["Fe", "4e", 0.25, 0.25, 0], ["Fe", "4f", 0.25, 0.25, 0.5], ["Fe", "8n", 0, 0.2518, 0.2504], ["Fe", "8o", 0.248, 0, 0.2536], ["Zn", "2b", 0.5, 0, 0]], "relaxed_in": "r²SCAN", "starting_structure": "a calculated one from the Alexandria database"}, "ground_state": {"method": "r²SCAN", "program": "dft", "energy_above_hull_meV_per_atom": 15}, "notes_on_the_results": {"notes": ["By their coarse meshes of k-points, the list's energies can be several meV off.", "The polarisation is averaged over about 0.1 eV, and is negative since it favours the minority spin.", "Spins are parallel out to 2.47 Å, and opposed in all of the Fe3–V pairs at 2.49 Å and in none of the Fe5–Fe6 pairs at 2.49 Å.", "This is the lowest state found from 89 collinear starts. The list's distances and energies, per V or Fe atom, are from rougher runs with fewer k-points, on the structure relaxed from parallel spins. Some spins of a parallel start turned over by themselves, so there is no relaxed parallel state to compare with. The list leaves out further states, from +108 up."]}}